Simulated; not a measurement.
{"formula": "Am2Pd2Zn", "space_group": "Immm", "property": "Bader charges", "method": {"name": "r²SCAN, with Bader's analysis of the density", "program": "our DFT code", "known_error": "In our tests on over 100 crystals, our DFT code's and VASP's mean charges of an element differed by 0.01 e in the median, and by about 0.3 e at most, in perchlorates, where our DFT code's match a calculation with all the electrons."}, "notes": ["A Bader charge is not an oxidation state: in a salt it's usually smaller, and in an alloy it also counts how the atoms share the space.", "Our own script averages the atoms' charges, and gives any maximum of the density on a bond between two like atoms of a non-metal or metalloid to those atoms.", "Electrons between the atoms, as in an electride, count as an atom's unless the density has a maximum there.", "The values leave out spin–orbit coupling.", "The remaining notes are on the crystal's structure and ground state.", "Rough estimates, from structures that learned potentials relaxed, put some other structures of this formula higher, and DFT didn't calculate them.", "Nearly all the compounds of Am from which the hull is built are copies of like elements' compounds, so a missing competing phase is likelier than usual.", "A partly filled 5f shell has several states in r²SCAN, and a calculation can end in one that is up to 0.1 eV per atom above the lowest, with another gap and another ranking of the magnetic orders. In our tests, r²SCAN's volumes for metals with moments on americium ran from 4 to 15% too large. In our tests against measurement, r²SCAN bound trivalent americium too weakly, by about 0.8 eV for each Am atom, and tetravalent by 0.4. So it can make americium divalent where it really isn't.", "The ground state's moments on americium are the spins alone, without the orbital moments that spin–orbit coupling brings. In trivalent americium, the usual kind, the orbital moment cancels the spin, so americium may really have no moment.", "DFT can miss strong correlation in the 5f bands of americium, so the real states at the Fermi level may be quite different.", "r²SCAN can give a metal moments that are too large, or that the real one lacks, and can choose the wrong order."], "caution": "The crystal's structure or ground state is in some doubt; see the notes after the results.", "structure": {"cell": {"a": 4.322, "b": 5.648, "c": 8.966}, "sites": [["Am", "4i", 0, 0, 0.3008], ["Pd", "4g", 0, 0.2561, 0], ["Zn", "2b", 0, 0.5, 0.5]], "relaxed_in": "r²SCAN", "starting_structure": "a guess, made by putting other elements into another crystal's structure, with its cell estimated from like compounds, by learned potentials and a fit to DFT's volumes"}, "values": {"mean_charges_e": {"Am": 1.04, "Pd": -1.0, "Zn": -0.09}, "mean_basin_volumes_Å3": {"Am": 23.6, "Pd": 22.2, "Zn": 17.8}}, "ground_state": {"method": "r²SCAN", "program": "our DFT code", "energy_above_hull_meV_per_atom": 0, "magnetic_order": "ferromagnetic"}, "notes_on_the_results": {"notes": ["The remaining notes are on the crystal's structure and ground state.", "Spin–orbit coupling takes the ground state's density of states at the Fermi level from 0.62 to 1.08 per eV per atom. So large a change may come from a sharp peak, and is then unreliable."]}, "run_times": {"this_property": ["Our DFT code, r²SCAN single point with Bader charges (5 atoms, 864 k-points, spin-polarised): 48 s on 4 vCPUs (AMD EPYC)."]}}